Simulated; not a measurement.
{"formula": "Ba2Pd3Si5", "space_group": "Ibam", "property": "orbital make-up of the electronic states", "method": {"name": "r²SCAN, with Löwdin's projections of the states", "program": "our DFT code", "known_error": "In our tests on 61 crystals, our DFT code and VASP agreed within 0.05 eV on a centre and 1 point on a share nine times in ten, but another choice of orbitals often changes a share by 10 to 60% of itself, and typically moves a centre by 0.1 eV, or by 0.3 for an early metal's d and 0.7 for a metal's p."}, "notes": ["Our DFT code projects the states on free atoms' orbitals, made orthogonal by Löwdin's method, and our own script averages over energy, so counts and shares are approximate.", "A shell's centre is the mean energy of the middle 80% of its filled states, over all its element's atoms, and its marks are the means around their 10% and 90% points. Its count includes its share of the bonds, so a formally empty shell has one too.", "Energies are from the Fermi level, and states are counted down to −12 eV, or −17 for Ba 5p and Si 3p. A shell may have gaps between its marks, so its centre is a mean and needn't be a level. Weight in a distant band can pull a mark far out, and the centre too.", "Densities of states are of both spins, and are converged to about 5%, except beside narrow peaks and in dips. Those at the Fermi level are averaged over about 0.1 eV, so beside a steep edge they take in its tail.", "The rest of the states lies in shells that aren't named, such as most elements' outer s, or in no orbital, as between the atoms. Most metals' empty p shells aren't projected on, so their neighbours' counts and shares take in part of that weight.", "The empty d shell of Ba is projected on for the shares, and not for the counts.", "The d shell of Ba is wide enough to take in part of the neighbours' states, so its weight at the Fermi level can be too high.", "These states are calculated without spin–orbit coupling, which would split Ba 5p."], "structure": {"cell": {"a": 10.553, "b": 12.402, "c": 6.073}, "sites": [["Ba", "8j", 0.2408, 0.3739, 0], ["Pd", "4a", 0, 0, 0.25], ["Pd", "8j", 0.1076, 0.6319, 0], ["Si", "4b", 0.5, 0, 0.25], ["Si", "8g", 0, 0.2383, 0.25], ["Si", "8j", 0.126, 0.1215, 0]], "relaxed_in": "r²SCAN", "starting_structure": "a calculated one from the Alexandria database"}, "values": {"filled_shells": {"Ba 5p": {"electrons_per_atom": 5.9, "centre_eV": -13.09, "lower_mark_eV": -13.4, "upper_mark_eV": -10.9}, "Pd 4d": {"electrons_per_atom": 9.3, "centre_eV": -3.64, "lower_mark_eV": -5.2, "upper_mark_eV": -2.0}, "Si 3p": {"electrons_per_atom": 3.0, "centre_eV": -3.26, "lower_mark_eV": -8.0, "upper_mark_eV": -0.6}}, "states_at_the_fermi_level_per_eV_per_atom": 0.4, "mean_states_per_eV_per_atom_in_ranges_from_the_fermi_level": {"−1.5 to 0 eV": 0.48, "−0.3 to 0 eV": 0.47, "0 to 0.3 eV": 0.35, "0 to 1.5 eV": 0.31}, "shares_at_the_fermi_level_percent": {"Si 3p": 51, "Ba 5d": 22, "Pd 4d": 16, "the rest": 12}, "states_at_the_fermi_level_per_eV_per_atom_of_its_element": {"Ba 5d": 0.44, "Pd 4d": 0.21, "Si 3p": 0.41}}, "ground_state": {"method": "r²SCAN", "program": "our DFT code", "energy_above_hull_meV_per_atom": 61, "magnetic_order": "none"}, "notes_on_the_results": {"notes": ["Within 1.5 eV of the Fermi level the density of states, per eV and atom and averaged over about 0.1 eV, is highest (0.55) at −0.90 eV. Within 1.5 eV of the Fermi level it is lowest (0.21) at +1.05 eV."]}, "run_times": {"this_property": ["Our DFT code, r²SCAN single point with density of states, 2 runs (20 atoms, 7×7×7 k-mesh, 13×13×13 k-mesh for the density of states): 91 s to 1.9 min each on 16 vCPUs (AMD EPYC).", "Of these, the runs added for the analysis of the shells (methods run: r²SCAN) used 24 vCPU-minutes.", "Of these, the runs added for the analysis of the Fermi level (methods run: r²SCAN) used 31 vCPU-minutes.", "A calculation may also rest on runs that weren't added for it."]}}